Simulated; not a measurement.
{"formula": "FePdSi", "space_group": "P4/nmm", "property": "relaxed structure and formation energy", "method": {"name": "r²SCAN", "program": "dft", "known_error": "On magnetic metals in our tests, it missed measured formation enthalpies by 0.08 eV per atom and volumes by 2% on average. Its competing phases and elements may have used any of our builds. Put on one zero, their energies agreed within 0.13 meV per atom in nine of ten, but about one magnetic run in fifty ended in another state."}, "notes": ["A learned potential took the relaxation's first steps, and DFT finished it. No distortion of lower symmetry was looked for, except any that an order of spins or orbitals brings, so the crystal may be unstable against one.", "The hull is built from a list of measured and predicted phases of these elements, in the same method. Most of those were relaxed by a learned potential and then loosely by DFT, which in a few left the potential's cell as it was.", "In our tests the cohesive energies of 22 transition metals missed by 0.4 eV per atom on average, and a compound carries its elements' errors in proportion.", "The states at the Fermi level are averaged over about 0.1 eV.", "r²SCAN puts the magnetic metals Cr, Fe and Co too low in energy beside many of their compounds, so one that has been made can seem unstable, most of all where that element is among its competing phases. In our tests, the formation energies of CoSb, Co₂P, Zr₂Co, HfCo₂, FeGe, FeSi and Cr₃Si lay about 0.1 to 0.2 eV per atom above measured ones, but those of Pt's alloys with Cr or Fe (CrPt₃, FePt, FePt₃ and Fe₃Pt) lay about as far below.", "r²SCAN can give a metal moments that are too large, or that the real one lacks, and can choose the wrong order."], "values": {"formation_energy_eV_per_atom": -0.374, "energy_above_hull_meV_per_atom": 85, "cohesive_energy_eV_per_atom": 4.85, "band_gap_eV": 0.0, "states_at_fermi_level_per_eV_per_atom": 0.23, "unenhanced_sommerfeld_coefficient_mJ_per_K2_per_mol_of_atoms": 0.55, "density_g_per_cm3": 8.11, "volume_Å3_per_atom": 13.0, "magnetic_order": "ferromagnetic", "kind_of_order_is_decided_in_this_method": true, "net_moment_μB_per_formula_unit": 1.94, "dimensions_of_bonding": 3, "is_polar": false, "nearest_neighbours_Å": {"Fe–Si": 2.37, "Pd–Si": 2.4}, "neighbours": {"Fe": "4 Si at 2.37 Å, 4 Fe at 2.49 Å and 4 Pd at 2.89 Å [cuboctahedron]", "Pd": "5 Si (1 at 2.40 and 4 at 2.59 Å), 4 Fe at 2.89 Å and 4 Pd at 3.01 Å", "Si": "4 Fe at 2.37 Å and 5 Pd (1 at 2.40 and 4 at 2.59 Å)"}, "shortest_distances_of_other_pairs_Å": {"Si–Si": 3.53}, "lowest_mixture_of_other_formulas": [{"formula": "Pd2Si", "space_group": "P-62m", "share_of_atoms": 0.5, "formation_energy_eV_per_atom": -0.683, "structure_is_from": "the Materials Project"}, {"formula": "Fe3Si", "space_group": "Pm-3n", "share_of_atoms": 0.333, "formation_energy_eV_per_atom": -0.217, "structure_is_from": "our own calculations"}, {"formula": "FeSi", "space_group": "P2_13", "share_of_atoms": 0.167, "formation_energy_eV_per_atom": -0.276, "structure_is_from": "the Materials Project"}], "energy_above_that_mixture_meV_per_atom": 85}, "structure": {"origin_choice": 2, "cell": {"a": 3.526, "c": 6.272}, "sites": [["Fe", "2a", 0.75, 0.25, 0], ["Pd", "2c", 0.25, 0.25, 0.3655], ["Si", "2c", 0.25, 0.25, 0.7478]], "relaxed_in": "r²SCAN", "before_relaxation": {"source": "a calculated one from the Alexandria database", "space_group": "P4/nmm", "origin_choice": 2, "cell": {"a": 3.55, "c": 6.274}, "sites": [["Fe", "2a", 0.75, 0.25, 0], ["Pd", "2c", 0.25, 0.25, 0.3662], ["Si", "2c", 0.25, 0.25, 0.7521]]}}, "notes_on_the_results": {"notes": ["The formation energy is relative to ferromagnetic bcc Fe, fcc Pd (ferromagnetic in r²SCAN, unlike the real metal; the moments lower that metal by about 10 meV per Pd atom) and diamond Si.", "The Fe₃Si in the mixture lies 15 meV per atom below a measured form, which is in space group Fm-3m (COD 9015475).", "Another structure of this formula, one built by analogy with a form of NiPdSi, in space group P-62m, lies 28 meV per atom above the crystal."]}, "run_times": {"relaxation_and_ground_state": ["The learned potential PET-OMat, first guess at the structure, which DFT may not use (6 atoms): 9 s on 4 vCPUs (AMD EPYC).", "r²SCAN single point, 11 runs: from 6 s (6 atoms, 576 k-points, light settings) to 17 s (12 atoms, 288 k-points, spin-polarised, light settings) on 4 vCPUs (AMD EPYC), summing to 2.1 min.", "r²SCAN single point, 8 runs (spin-polarised): from 9 s (12 atoms, 288 k-points, light settings) to 18 s (24 atoms, 144 k-points, light settings) on 16 vCPUs (AMD EPYC), summing to 95 s.", "r²SCAN relaxation, 3 runs (spin-polarised): from 8 s (6 atoms, 486 k-points, 5 steps) to 22 s (12 atoms, 256 k-points, 6 steps) on 16 vCPUs, summing to 52 s.", "r²SCAN single point (12 atoms, 288 k-points, spin-polarised, light settings): 10 s on 16 vCPUs (Intel Xeon).", "r²SCAN relaxation (12 atoms, 243 k-points, spin-polarised, 8 steps): 60 s on 16 vCPUs (AMD EPYC).", "r²SCAN single point with band energies (6 atoms, 1,152 k-points, bands at 270 k-points, spin-polarised): 13 s on 16 vCPUs (AMD EPYC).", "Together these used 70 vCPU-minutes."]}}